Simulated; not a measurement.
{"formula": "BaZn2As2", "space_group": "Pnma", "property": "relaxed structure and ground state", "method": {"name": "LAK", "program": "VASP 6.6.1", "in_general": "The crystal is relaxed with density functional theory in VASP, a plane-wave PAW code, using LAK, a meta-GGA functional, with spin. DFT starts from a learned potential's guess (PET-MAD or PET-OMat) where that lies near the starting structure, and from the starting structure too where the guess goes far. A few collinear magnetic orders are tried wherever a moment survives, and the relaxation keeps the starting symmetry unless such an order lowers it. All this is at 0 K, for perfectly ordered crystals, without zero-point energy, spin–orbit coupling, a Hubbard U or long-range dispersion forces. VASP gives the energies, forces and stresses, and our own optimiser moves the atoms and the cell, with the stress corrected for the finite cutoff."}, "structure": {"cell": {"a": 10.246, "b": 4.303, "c": 11.044}, "sites": [["Ba", "4c", 0.2481, 0.25, 0.325], ["Zn", "4c", 0.0487, 0.25, 0.6165], ["Zn", "4c", 0.0992, 0.25, 0.0501], ["As", "4c", 0.3494, 0.25, 0.0389], ["As", "4c", 0.4798, 0.25, 0.6597]], "relaxed_in": "LAK", "starting_structure": "a measured one from the Crystallography Open Database", "before_relaxation": {"space_group": "Pnma", "cell": {"a": 10.01, "b": 4.246, "c": 10.91}, "sites": [["Ba", "4c", 0.2465, 0.25, 0.3248], ["Zn", "4c", 0.0498, 0.25, 0.6154], ["Zn", "4c", 0.0964, 0.25, 0.05], ["As", "4c", 0.348, 0.25, 0.0386], ["As", "4c", 0.4792, 0.25, 0.6618]]}}, "values": {"volume_Å3_per_atom": 24.35, "density_g_per_cm3": 5.7, "formation_energy_eV_per_atom": -0.782, "band_gap_eV": 0.84, "least_direct_gap_eV": 0.84, "magnetic_order": "none"}, "measured": ["Measured at an unlisted temperature: a = 10.010 Å, b = 4.246 Å and c = 10.910 Å (Zeitschrift für Naturforschung B 33, 151, 1978; COD 7221354). The relaxed volume is 5.0% larger. In the measured cell, the relaxed fractional coordinates put every atom within 0.03 Å of its measured place."], "notes_on_the_results": {"notes": ["Relaxed BaZn₂As₂: space group Pnma, 20 atoms in the primitive cell, 24.35 Å³ per atom, 5.70 g/cm³", "Neighbours: Ba has 7 As at 3.33 to 3.66 Å and 3 Zn (1 at 3.40 and 2 at 3.64 Å) [2 more As at 4.35 to 4.39 Å]. Zn1 has 4 As (2 at 2.54, 1 at 2.57 and 1 at 2.67 Å) [ZnAs₄, with angles of 96, 114 and 116°]. Zn2 has 4 As (1 at 2.57, 2 at 2.60 and 1 at 2.62 Å) and 2 Zn at 3.16 Å [ZnAs₄ tetrahedron, angles 105 to 115°]. As1 has 4 Zn (2 at 2.54, 1 at 2.57 and 1 at 2.67 Å) and 3 Ba (1 at 3.33 and 2 at 3.35 Å). As2 has 4 Zn (1 at 2.57, 2 at 2.60 and 1 at 2.62 Å) and 4 Ba (2 at 3.53 and 2 at 3.66 Å).", "Formation energy: −0.782 eV per atom, from bcc Ba (space group Im-3m), hcp Zn (space group P6_3/mmc) and grey As (space group R-3m).", "Magnetism: no moments survive from a start with parallel spins.", "Band gap (LAK): 0.84 eV, direct, at Γ."]}, "run_times": {"this_calculation": ["VASP, LAK single point (20 atoms, 12 k-points, spin-polarised, light settings): 12 min on 4 vCPUs (Intel Xeon).", "VASP, LAK single point, 2 runs (20 atoms): 6.7 min (48 k-points) and 7.4 min (40 k-points) on 16 vCPUs.", "The learned potential PET-OMat, finite-difference Hessian to precondition DFT's relaxation (20 atoms): 8 s on 4 vCPUs (Intel Xeon).", "VASP, LAK relaxation (20 atoms, 24 k-points, 12 steps): 28 min on 16 vCPUs (Intel Xeon).", "VASP, LAK single point with band energies (20 atoms, 40 k-points, bands at 78 k-points): 28 min on 16 vCPUs (AMD EPYC).", "Together these used 19 vCPU-hours."]}}